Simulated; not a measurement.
{"material": "amorphous SiO₂/largely crystalline HfO₂ with an oxide layer of 75% U and 25% Be", "family": "dipole layers between amorphous silica and largely crystalline hafnia", "design": {"dopant": "Be", "codopant": "U", "share": 75}, "added_cations_1e14_per_cm2": {"Be": 1.81, "U": 5.44}, "method": "Learned potentials made this structure. NEP89 quenched the two films, and PET-MAD relaxed them, and then, with every mass set to 25 u, melted the middle of the stack at 5000 K, held it at 3200 K for 4.5 ps, cooled it to 1400 K in 9 ps and then to 100 K, and relaxed it. r²SCAN at 500 eV (PAW, Γ point, dipole correction) then relaxed it for up to 12 steps, towards 0.12 eV/Å. Atoms tagged 0 stayed where the potentials put them, and those tagged 2 moved as one body. The undoped stacks' and crystalline oxides' values were calculated beforehand in the DFT code, with the same PAW files. A threshold shift is the vacuum step of a blank, which is the same stack with a layer of HfO₂, less this stack's.", "check_against_measurements": "This method missed its check: for six elements, differences between mean shifts were 0.32 V off, where 0.25 was allowed and predicting no change gives 0.44. That supports a large change's direction, and not its size. The other quantities are unchecked. No measured shift was compared for Be. No measured shift was compared for U.", "limits": "There is no silicon channel, gate metal or fixed charge, and the layer was put at the interface by hand. The potentials have no explicit long-range electrostatics. PET-MAD's energies favour large dipoles more than r²SCAN's do, so it probably exaggerates differences between layers. The slab's free faces can set its gap. The melt's height is fixed by an assumed volume for each oxide, which the added thickness mostly repeats.", "note": "This is one small glass. Its step scatters from glass to glass by 0.6 to 1.2 V, depending on the layer, so only the mean of many is a prediction. A state's shares are as the DFT code divides it among the atoms, and another division would give other shares.", "zero_of_the_shifts": "The blank only adds HfO₂ to HfO₂, which should shift nothing, yet its vacuum step lies 0.26 ± 0.05 V from that of the stack with no layer, for an unknown cause. So the zero of these shifts is unsure by about that much, and those from the blank were mostly more negative than the measured ones. This layer's mean shift is negative from the blank and positive from the stack with no layer, so the calculation doesn't show which way it moves a threshold.", "threshold_shift_of_all_cells_V": {"mean": -0.044, "standard_error": 0.062, "cells": 123, "mean_from_the_stack_with_no_layer": 0.228}, "r2SCAN": {"vacuum_step_hafnia_less_silica_eV": -1.59, "slab_gap_eV": 1.538, "highest_filled_state_shares": {"Si": 0.01, "O": 0.73, "Hf": 0.01, "U": 0.25, "Be": 0.01}, "lowest_empty_state_shares": {"Si": 0.0, "O": 0.08, "Hf": 0.0, "U": 0.92, "Be": 0.0}, "threshold_shift_V": 0.349, "largest_force_left_eV_per_angstrom": 1.482, "dopants": {"Be": {"effective_coordination_number": 3.49, "oxygen_bond_angstrom": 1.593, "share_of_its_oxygens_on_Si": 0.0, "share_of_its_oxygens_on_Hf": 0.57}, "U": {"effective_coordination_number": 4.16, "oxygen_bond_angstrom": 1.983, "share_of_its_oxygens_on_Si": 0.35, "share_of_its_oxygens_on_Hf": 0.27}}, "Si_O_Si_bridges": 42, "oxygens_on_one_Si": 12, "O_O_bonds": 0}, "structure_from_the_learned_potentials": {"cell_angstrom": [10.5, 10.5, 30.0], "elements": "Si Si O O O O Si Si O Si Si Si O O Si O O O O O Si Si Si O Si Si O O Si Si O Si O O O O O Si Si O O O O O O O O O O O Si O Si O O O Si O O O Si O O O O O O O O Si Si O O O O O Hf Hf Hf O O O Hf O O O O O Hf O Hf O Hf O O O O Hf O O Hf O Hf Hf Hf O O Hf Hf O Hf O O O O O Hf O O O O O Hf Hf Hf O Hf O Hf O O O O O O Hf O O O O O Hf O Hf O O U U U O U O U Be Be O O O O O O O O O O O O O O U O O", "tags": "1110111010001000001010101001111100010000111001100100101001011110011001011121111112121222212121211222122211121122221211122121211222111122222211211111111111111111111111111111", "positions_angstrom": [[2.942, 9.91, 12.899], [8.241, 0.938, 9.36], [2.01, 5.685, 9.753], [2.651, 1.291, 7.372], [6.773, 0.133, 14.353], [2.731, 2.733, 14.263], [1.111, 5.484, 14.196], [8.625, 1.405, 6.262], [9.112, 8.149, 15.856], [2.862, 2.906, 7.302], [1.826, 6.92, 8.655], [10.411, 3.842, 6.212], [4.36, 9.173, 16.698], [6.499, 3.457, 7.536], [7.624, 4.631, 7.58], [4.256, 3.054, 6.381], [7.015, 5.874, 6.756], [8.949, 10.359, 5.84], [2.858, 0.978, 12.427], [7.37, 8.236, 5.714], [9.422, 0.44, 11.971], [3.783, 0.12, 7.409], [2.757, 4.274, 10.178], [3.461, 9.398, 6.378], [7.687, 6.074, 10.334], [7.291, 8.768, 8.92], [8.755, 1.414, 7.905], [7.895, 2.166, 17.203], [9.139, 1.117, 17.092], [7.638, 2.64, 11.677], [2.69, 5.376, 14.486], [5.432, 4.544, 11.987], [2.096, 7.242, 5.509], [6.136, 8.044, 8.03], [7.091, 1.838, 5.776], [3.978, 9.413, 14.02], [9.135, 4.276, 7.125], [0.604, 6.722, 5.996], [6.324, 7.329, 6.566], [3.176, 3.6, 8.761], [1.898, 3.091, 10.941], [0.257, 1.364, 12.135], [7.78, 2.298, 10.09], [7.843, 4.937, 9.143], [9.776, 2.42, 5.63], [7.474, 7.685, 10.101], [1.643, 8.368, 9.397], [1.421, 3.504, 6.795], [3.222, 7.095, 7.832], [8.632, 3.789, 12.222], [3.409, 7.758, 6.354], [8.639, 8.682, 7.961], [9.326, 5.234, 12.464], [4.869, 7.239, 5.845], [3.094, 9.133, 11.448], [10.0, 7.893, 5.731], [8.78, 8.806, 6.312], [1.739, 0.486, 10.154], [7.026, 10.352, 9.168], [6.446, 5.614, 11.284], [1.699, 1.544, 11.409], [6.088, 3.048, 11.873], [5.364, 4.801, 13.597], [5.224, 0.85, 7.185], [3.758, 9.966, 8.87], [6.51, 7.644, 14.624], [4.019, 4.588, 11.164], [0.204, 5.249, 5.376], [0.657, 6.54, 7.613], [2.573, 9.598, 9.957], [5.748, 2.313, 6.664], [9.285, 0.166, 10.353], [3.607, 2.462, 20.603], [8.64, 4.352, 18.771], [7.829, 2.542, 24.619], [3.578, 0.679, 18.671], [7.299, 6.099, 19.2], [4.698, 4.332, 20.521], [4.741, 7.836, 20.509], [6.153, 7.808, 19.086], [1.564, 8.806, 16.356], [2.579, 6.047, 24.613], [9.958, 7.81, 20.457], [10.271, 2.545, 24.562], [0.841, 2.612, 20.918], [7.831, 6.041, 24.614], [2.573, 9.546, 24.616], [10.225, 7.798, 22.605], [8.976, 7.794, 24.192], [9.073, 0.336, 18.533], [6.389, 9.542, 23.092], [10.357, 2.298, 17.119], [8.977, 0.791, 24.194], [0.903, 7.881, 19.09], [7.502, 4.288, 22.802], [3.582, 9.608, 20.752], [6.113, 4.336, 19.018], [3.723, 0.793, 24.192], [4.975, 0.792, 22.607], [7.504, 0.79, 22.806], [2.209, 2.589, 19.132], [4.976, 7.791, 22.605], [3.723, 7.795, 24.189], [3.725, 4.294, 24.193], [10.072, 0.746, 20.438], [6.326, 0.854, 19.091], [2.806, 2.609, 17.169], [1.14, 6.047, 23.086], [7.371, 9.509, 19.095], [6.104, 6.038, 20.943], [6.389, 6.041, 23.091], [7.503, 7.793, 22.804], [4.975, 4.292, 22.609], [10.226, 0.793, 22.606], [0.888, 9.557, 20.969], [10.272, 6.046, 24.559], [2.193, 6.137, 19.251], [9.881, 6.084, 17.085], [6.1, 2.587, 20.949], [2.253, 7.797, 22.798], [2.254, 0.796, 22.8], [1.086, 0.78, 19.091], [6.388, 2.539, 23.092], [7.272, 2.658, 19.123], [1.137, 9.546, 23.087], [7.392, 6.428, 17.109], [4.831, 0.797, 20.471], [10.267, 9.546, 24.561], [1.14, 2.545, 23.089], [2.578, 2.546, 24.618], [7.911, 4.361, 15.537], [6.117, 9.562, 20.922], [0.847, 5.967, 20.897], [4.679, 1.373, 16.025], [5.014, 9.542, 24.559], [8.976, 4.29, 24.189], [5.02, 2.542, 24.566], [5.022, 6.046, 24.565], [7.824, 9.542, 24.624], [2.254, 4.295, 22.802], [3.6, 6.141, 20.78], [9.998, 4.282, 20.49], [10.226, 4.291, 22.603], [2.188, 9.532, 19.327], [7.03, 9.689, 17.102], [8.587, 6.045, 13.646], [3.898, 3.521, 15.312], [6.952, 5.906, 15.043], [2.946, 7.508, 15.969], [9.124, 6.038, 11.079], [10.367, 9.037, 14.736], [0.748, 4.248, 18.849], [5.675, 9.91, 15.545], [3.746, 1.364, 17.236], [8.763, 7.298, 17.2], [1.464, 9.63, 13.657], [8.82, 6.053, 20.61], [3.383, 7.846, 18.889], [0.404, 4.408, 15.222], [8.116, 1.292, 12.425], [0.869, 7.075, 14.515], [8.686, 7.816, 18.732], [8.847, 9.555, 20.638], [0.43, 5.131, 12.765], [8.84, 2.442, 20.4], [2.192, 6.108, 17.181], [4.549, 6.642, 15.82], [5.226, 4.226, 16.289], [3.27, 4.392, 19.089], [9.874, 4.22, 16.965], [9.606, 0.266, 15.805], [9.439, 9.618, 12.908]]}, "structure_after_r2SCAN": {"cell_angstrom": [10.5, 10.5, 30.0], "elements": "Si Si O O O O Si Si O Si Si Si O O Si O O O O O Si Si Si O Si Si O O Si Si O Si O O O O O Si Si O O O O O O O O O O O Si O Si O O O Si O O O Si O O O O O O O O Si Si O O O O O Hf Hf Hf O O O Hf O O O O O Hf O Hf O Hf O O O O Hf O O Hf O Hf Hf Hf O O Hf Hf O Hf O O O O O Hf O O O O O Hf Hf Hf O Hf O Hf O O O O O O Hf O O O O O Hf O Hf O O U U U O U O U Be Be O O O O O O O O O O O O O O U O O", "tags": "1110111010001000001010101001111100010000111001100100101001011110011001011121111112121222212121211222122211121122221211122121211222111122222211211111111111111111111111111111", "positions_angstrom": [[3.079, 10.2, 12.721], [8.264, 0.916, 9.365], [2.013, 5.73, 9.764], [2.651, 1.291, 7.372], [7.098, 0.497, 14.536], [2.338, 2.765, 14.204], [1.079, 5.654, 14.244], [8.625, 1.405, 6.262], [9.164, 8.368, 15.766], [2.862, 2.906, 7.302], [1.826, 6.92, 8.655], [10.411, 3.842, 6.212], [4.132, 9.07, 16.064], [6.499, 3.457, 7.536], [7.624, 4.631, 7.58], [4.256, 3.054, 6.381], [7.015, 5.874, 6.756], [8.949, 10.359, 5.84], [2.89, 1.224, 12.172], [7.37, 8.236, 5.714], [9.481, 0.441, 11.968], [3.783, 0.12, 7.409], [2.714, 4.303, 10.132], [3.461, 9.398, 6.378], [7.672, 6.088, 10.305], [7.291, 8.768, 8.92], [8.755, 1.414, 7.905], [7.75, 2.264, 17.02], [9.046, 1.276, 16.985], [7.713, 2.645, 11.678], [2.653, 5.422, 14.511], [5.419, 4.516, 11.878], [2.096, 7.242, 5.509], [6.136, 8.044, 8.03], [7.091, 1.838, 5.776], [4.549, 10.038, 13.388], [9.135, 4.276, 7.125], [0.604, 6.722, 5.996], [6.324, 7.329, 6.566], [3.176, 3.6, 8.761], [1.716, 3.212, 10.82], [0.268, 1.424, 12.065], [7.872, 2.3, 10.098], [7.843, 4.937, 9.143], [9.776, 2.42, 5.63], [7.471, 7.697, 10.104], [1.598, 8.396, 9.332], [1.421, 3.504, 6.795], [3.222, 7.095, 7.832], [8.688, 3.798, 12.261], [3.409, 7.758, 6.354], [8.639, 8.682, 7.961], [9.256, 5.307, 12.493], [4.869, 7.239, 5.845], [2.942, 9.255, 11.392], [10.0, 7.893, 5.731], [8.78, 8.806, 6.312], [1.658, 0.566, 10.002], [7.026, 10.352, 9.168], [6.4, 5.618, 11.21], [1.631, 1.65, 11.231], [6.155, 3.059, 11.853], [5.247, 4.822, 13.469], [5.224, 0.85, 7.185], [3.758, 9.966, 8.87], [6.154, 7.636, 14.489], [3.994, 4.503, 11.111], [0.204, 5.249, 5.376], [0.657, 6.54, 7.613], [2.49, 9.656, 9.875], [5.748, 2.313, 6.664], [9.282, 0.104, 10.37], [3.265, 2.467, 20.287], [8.326, 4.446, 18.572], [7.464, 2.62, 24.396], [3.346, 0.552, 18.365], [6.996, 6.196, 18.975], [4.399, 4.38, 20.291], [4.416, 7.892, 20.278], [5.857, 7.893, 18.859], [1.448, 9.016, 16.64], [2.214, 6.125, 24.39], [9.626, 7.916, 20.274], [9.906, 2.623, 24.339], [0.49, 2.687, 20.694], [7.466, 6.119, 24.392], [2.207, 9.624, 24.394], [9.859, 7.876, 22.383], [8.61, 7.872, 23.969], [8.829, 0.404, 18.359], [6.024, 9.62, 22.869], [10.201, 2.489, 17.142], [8.611, 0.869, 23.971], [0.616, 7.874, 18.96], [7.137, 4.366, 22.58], [3.222, 9.6, 20.436], [5.817, 4.426, 18.782], [3.358, 0.871, 23.969], [4.61, 0.87, 22.385], [7.139, 0.868, 22.583], [1.856, 2.69, 18.846], [4.61, 7.869, 22.382], [3.358, 7.873, 23.966], [3.36, 4.372, 23.971], [9.785, 0.818, 20.242], [6.032, 0.928, 18.866], [2.658, 2.609, 16.984], [0.774, 6.125, 22.863], [7.079, 9.596, 18.918], [5.758, 6.11, 20.701], [6.024, 6.119, 22.868], [7.138, 7.871, 22.581], [4.61, 4.37, 22.386], [9.861, 0.871, 22.384], [0.538, 9.636, 20.714], [9.907, 6.124, 24.336], [1.813, 6.134, 19.155], [9.733, 6.247, 17.041], [5.748, 2.67, 20.705], [1.888, 7.875, 22.575], [1.889, 0.874, 22.578], [0.829, 0.85, 18.885], [6.023, 2.617, 22.869], [6.956, 2.729, 18.903], [0.771, 9.624, 22.864], [7.285, 6.528, 16.868], [4.475, 0.81, 20.208], [9.902, 9.624, 24.339], [0.774, 2.623, 22.866], [2.213, 2.624, 24.395], [7.742, 4.391, 15.42], [5.763, 9.627, 20.697], [0.48, 6.015, 20.743], [4.466, 1.33, 15.799], [4.649, 9.62, 24.337], [8.611, 4.368, 23.967], [4.655, 2.62, 24.343], [4.656, 6.124, 24.342], [7.459, 9.62, 24.402], [1.889, 4.373, 22.58], [3.249, 6.225, 20.597], [9.642, 4.347, 20.307], [9.86, 4.369, 22.381], [1.831, 9.574, 18.952], [6.791, 9.692, 16.907], [8.363, 6.074, 13.609], [3.703, 3.414, 15.104], [6.652, 5.894, 14.924], [2.934, 7.43, 16.276], [9.086, 6.051, 11.081], [10.623, 9.262, 14.874], [0.445, 4.393, 18.7], [5.715, 10.025, 15.202], [3.533, 1.313, 17.018], [8.628, 7.466, 17.023], [1.882, 9.826, 13.855], [8.469, 6.148, 20.398], [3.119, 7.81, 18.54], [0.254, 4.603, 15.22], [8.166, 1.279, 12.411], [0.936, 7.257, 14.618], [8.41, 7.95, 18.544], [8.494, 9.655, 20.477], [0.358, 5.371, 12.825], [8.496, 2.518, 20.185], [1.849, 6.056, 17.063], [4.52, 6.444, 16.278], [5.134, 4.041, 16.001], [2.967, 4.46, 18.896], [9.535, 4.397, 16.806], [9.684, 0.459, 15.748], [9.714, 9.694, 13.002]]}, "run_times": ["melt and quench of 2 cells with the learned potential PET-MAD, 64 runs (172 atoms): 2,895 to 4,950 s each on 4 vCPUs (AMD EPYC, Intel Xeon).", "r²SCAN relaxation, 128 runs (172 atoms): 465 to 4,455 s each on 16 vCPUs (AMD EPYC, Intel Xeon).", "HSE06 single point, 4 runs (172 atoms): 569 to 924 s each on 16 vCPUs (AMD EPYC)."]}